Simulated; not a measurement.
{"formula": "K3ScS3", "space_group": "C2/m", "property": "spin–orbit splittings at the band edges", "method": {"name": "r²SCAN with spin–orbit coupling", "program": "dft", "known_error": "In our tests on 11 semiconductors with no atom heavier than tellurium, r²SCAN's split-off energies were typically 5% under the measured ones (in Carrier and Wei, arXiv:cond-mat/0403409), while its gaps are usually too narrow, and its spin splittings have had only one test against measurement (Sakano et al., arXiv:1205.3005)."}, "notes": ["The bands, and so the gap, were made self-consistent with spin–orbit coupling, with no atom moved.", "The crystal has an inversion, which with time reversal keeps every level twofold, so no band's spins are split.", "Coordinates of k are in the reciprocal axes of the conventional cell.", "The remaining notes are on the crystal's structure and ground state.", "The gap in r²SCAN+rVV10 is typically 20 to 30% too narrow, by our tests."], "structure": {"cell": {"a": 8.6, "b": 13.129, "c": 7.63, "beta": 100.06}, "sites": [["K", "4g", 0, 0.179, 0], ["K", "4h", 0, 0.2495, 0.5], ["K", "4i", 0.3863, 0, 0.1361], ["Sc", "4i", 0.177, 0, 0.6426], ["S", "4i", 0.1007, 0, 0.3124], ["S", "8j", 0.1938, 0.3511, 0.2259]], "relaxed_in": "r²SCAN+rVV10", "starting_structure": "a calculated one from the Alexandria database"}, "values": {"r²SCAN_gap_without_the_coupling_eV": 2.92, "r²SCAN_gap_with_the_coupling_eV": 2.92, "valence_top_at": "zone-boundary point k = (0, 1, 0.5)", "conduction_bottom_at": "zone-boundary point k = (0, 1, 0.5)", "valence_spin_splitting_meV": 0, "valence_spin_splitting_coefficient_α_eV_Å": 0, "conduction_spin_splitting_meV": 0, "conduction_spin_splitting_coefficient_α_eV_Å": 0}, "ground_state": {"method": "r²SCAN+rVV10", "program": "dft", "energy_above_hull_meV_per_atom": 28, "magnetic_order": "none"}, "notes_on_the_results": {"notes": ["Without the coupling, neither edge is a threefold level that lies clear of the other bands, so no split-off energy is given."]}, "run_times": {"this_property": ["r²SCAN single point (14 atoms, 3×3×3 k-mesh): 8 s on 4 vCPUs (Intel Xeon).", "r²SCAN single point (14 atoms, 96 k-points): 12 s on 16 vCPUs (Intel Xeon).", "r²SCAN single point with band energies (14 atoms, 3×3×3 k-mesh, bands at 44 k-points): 7 s on 16 vCPUs (AMD EPYC).", "r²SCAN single point with band energies (14 atoms, 3×3×3 k-mesh, bands at 15 k-points): 11 s on 4 vCPUs (AMD EPYC).", "r²SCAN+SOC single point with band energies (14 atoms, 3×3×3 k-mesh, with a search for the band edges over many further k-points): 12 s on 16 vCPUs (Intel Xeon).", "Together these used 9.5 vCPU-minutes."]}}